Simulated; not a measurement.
{"formula": "SrSnVF6", "space_group": "P-31c", "property": "band gap", "method": {"name": "HSE06, without phonons or spin–orbit coupling, but for the values that name the coupling", "program": "dft", "known_error": "In our tests on 44 magnetic insulators of 3d metals, HSE06 missed the measured gap, mostly an edge of absorption, by 0.7 eV on average, and was usually too wide."}, "notes": ["The least direct gap is taken within one spin.", "HSE06's band edges were sought on its k-mesh, at points where the ground state's bands lie at or near their edges, and where its own levels pointed to a narrower gap. So a place that symmetry doesn't fix is usually taken from those bands, and is only rough.", "HSE06 can hold up moments and open a false gap in a compound that is really a metal, as many with one d electron or a mixed valence are.", "That is with the moments along c, and is only an estimate, since a magnet's band edges may be other states in the two methods.", "Coordinates of k are in the reciprocal axes of the conventional cell.", "The remaining notes are on the crystal's structure and ground state.", "r²SCAN+U can choose the wrong magnetic order, or give one to a crystal that really has none."], "caution": "The crystal's structure or ground state is in some doubt; see the notes after the results.", "structure": {"cell": {"a": 6.027, "c": 9.13}, "sites": [["Sr", "2c", "1/3", "2/3", 0.25], ["Sn", "2b", 0, 0, 0], ["V", "2d", "2/3", "1/3", 0.25], ["F", "12i", 0.0412, 0.3671, 0.6297]], "relaxed_in": "r²SCAN+U (U = 1 eV on V)", "starting_structure": "a calculated one from the Alexandria database"}, "values": {"band_gap_eV": 2.36, "gap_type": "indirect", "valence_top_at": "near k = (0.67, −0.33, 0.25)", "conduction_bottom_at": "Γ", "least_direct_gap_eV": 2.4, "least_direct_gap_at": "Γ", "band_gap_with_spin_orbit_eV": 2.33, "sizes_of_the_largest_moments_within_atomic_spheres_μB": {"V": 2.29}}, "ground_state": {"method": "r²SCAN+U", "program": "dft", "energy_above_hull_meV_per_atom": 162, "band_gap_eV": 1.48, "band_gap_with_spin_orbit_eV": 1.46, "magnetic_order": "ferromagnetic", "kind_of_order_is_decided_in_this_method": false}, "notes_on_the_results": {"notes": ["Both edges belong to the majority spin.", "The gap with spin–orbit coupling is HSE06's, less the 0.03 eV that the coupling takes from the gap in r²SCAN+U on this structure.", "The remaining notes are on the crystal's structure and ground state.", "The magnetic order is undecided, since the lowest states are too close to rank with confidence."]}, "run_times": {"this_property": ["HSE06 single point with band energies (18 atoms, 24 k-points, bands at 1 k-point, spin-polarised): 53 s on 16 vCPUs (AMD EPYC)."]}}